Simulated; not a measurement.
{"formula": "Sr2Rh2Ga", "space_group": "C2/c", "property": "Bader charges", "method": {"name": "r²SCAN, with Bader's analysis of the density", "program": "our DFT code", "known_error": "In our tests on over 100 crystals, our DFT code's and VASP's mean charges of an element differed by 0.01 e in the median, and by about 0.3 e at most, in perchlorates, where our DFT code's match a calculation with all the electrons."}, "notes": ["A Bader charge is not an oxidation state: in a salt it's usually smaller, and in an alloy it also counts how the atoms share the space.", "Our own script averages the atoms' charges, and gives any maximum of the density on a bond between two like atoms of a non-metal or metalloid to those atoms.", "Electrons between the atoms, as in an electride, count as an atom's unless the density has a maximum there."], "structure": {"cell": {"a": 10.244, "b": 5.983, "c": 7.662, "beta": 102.15}, "sites": [["Sr", "8f", 0.1475, 0.1345, 0.143], ["Rh", "8f", 0.1329, 0.3618, 0.5099], ["Ga", "4e", 0, 0.5827, 0.25]], "relaxed_in": "r²SCAN", "starting_structure": "a calculated one from the Open Quantum Materials Database"}, "values": {"mean_charges_e": {"Sr": 1.26, "Rh": -1.25, "Ga": -0.03}, "mean_basin_volumes_Å3": {"Sr": 19.7, "Rh": 27.4, "Ga": 20.7}}, "ground_state": {"method": "r²SCAN", "program": "our DFT code", "energy_above_hull_meV_per_atom": 0, "magnetic_order": "none"}, "run_times": {"this_property": ["Our DFT code, r²SCAN single point with Bader charges (10 atoms, 400 k-points): 16 s on 16 vCPUs (AMD EPYC)."]}}